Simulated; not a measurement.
{"formula": "MgMn2(PO4)2", "space_group": "C2/c", "property": "band gap", "method": {"name": "HSE06, without phonons or spin–orbit coupling", "program": "dft"}, "notes": ["Whether the gap is direct is judged in the zone of the magnetic cell, which is twice as large as the crystal's primitive cell and folds its bands.", "Excitations within a partly filled d shell can absorb light far below this gap.", "The remaining notes are on the crystal's structure and ground state.", "r²SCAN+U can choose the wrong magnetic order, or give one to a crystal that really has none."], "values": {"band_gap_eV": 4.75, "gap_type": "indirect, but nearly direct", "least_direct_gap_eV": 4.77, "sizes_of_the_largest_moments_within_atomic_spheres_μB": {"Mn": 4.22}}, "structure": {"cell": {"a": 15.958, "b": 4.908, "c": 17.162, "beta": 115.89}, "sites": [["Mg", "8f", 0.2381, 0.0783, 0.165], ["Mn", "4a", 0, 0, 0], ["Mn", "4e", 0, 0.6857, 0.25], ["Mn", "8f", 0.1328, 0.433, 0.9618], ["P", "8f", 0.1016, 0.469, 0.6331], ["P", "8f", 0.1579, 0.0517, 0.3789], ["O", "8f", 0.0123, 0.4733, 0.6466], ["O", "8f", 0.0793, 0.3486, 0.0528], ["O", "8f", 0.1082, 0.054, 0.7866], ["O", "8f", 0.1025, -0.0101, 0.9329], ["O", "8f", 0.1224, 0.1783, 0.6121], ["O", "8f", 0.187, 0.4151, 0.211], ["O", "8f", 0.1821, 0.358, 0.3817], ["O", "8f", 0.2472, 0.1245, 0.9215]], "relaxed_in": "r²SCAN+U (U = 1.7 eV on Mn)", "starting_structure": "a calculated one from the Materials Project"}, "ground_state": {"method": "r²SCAN+U", "program": "dft", "energy_above_hull_meV_per_atom": 36, "band_gap_eV": 3.74, "magnetic_order": "antiferromagnetic"}, "notes_on_the_results": {"on_the_method": {"known_error": "We have no test on such salts of divalent manganese, and in our tests on ten ionic halides without moments, to which it gave 4 to 6 eV, HSE06 was 1.1 to 2.6 eV narrower than the measured band gap."}}, "run_times": {"this_property": ["HSE06 single point (104 atoms, 4 k-points, spin-polarised): 97 s on 32 vCPUs (Intel Xeon)."]}}